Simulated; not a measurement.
{"formula": "AlN", "space_group": "F-43m", "property": "the optical frequencies, with the atoms that move in each", "method": {"name": "lattice dynamics at Γ, starting from the crystal as relaxed in HSEsol", "program": "our DFT code", "run_in": "HSEsol", "as_run": ["Our DFT code calculated the vibrations at Γ by perturbation theory in HSEsol, for the relaxed crystal."], "in_general": "The harmonic frequencies at the zone centre of the primitive cell are calculated in the ground state's own method and magnetic order, for a metal or an insulator. They leave out the longitudinal shift, anharmonicity and the rest of the zone, so they can't show that a crystal is stable. Against 15 or more crystals' measurements, r²SCAN's and HSE06's highest frequency was typically 2 or 3% off, more if soft. Our DFT code gives the force constants, or VASP the forces on displaced atoms, from which our own scripts take them. The scripts impose the crystal's symmetry and the acoustic sum rule, and find the modes."}, "notes": ["Our DFT code calculated the vibrations at Γ by perturbation theory in HSEsol, for the relaxed crystal."], "structure": {"cell": {"a": 4.348}, "sites": [["Al", "4a", 0, 0, 0], ["N", "4c", 0.25, 0.25, 0.25]], "relaxed_in": "HSEsol", "starting_structure": "a calculated one from the Materials Cloud three-dimensional crystals database, as copied in the data set Massive Atomic Diversity"}, "values": {"lowest_optical_vibration_at_Γ_in_cm⁻¹": 673, "highest_vibration_at_Γ_without_the_longitudinal_shift_in_cm⁻¹": 673}, "notes_on_the_results": {"notes": ["Optical vibrations at Γ in cm⁻¹: 673 (×3). Its kinetic energy is 66% N and 34% Al. In a polar crystal these are the transverse frequencies.", "Each element's frequency in cm⁻¹, if one of its atoms moved in every primitive cell, all in step, with the other atoms held, as a root mean square over sites and directions: Al 394 and N 546. That leaves out the forces between an atom and its own copies, the nearest 3.1 Å away, so an atom that moved alone could be far faster. The root mean square of all the frequencies at Γ, with the three acoustic ones as zero, is 476 cm⁻¹."]}, "run_times": {"this_calculation": ["Our DFT code, HSEsol DFPT Γ-point phonons with their ground state (2 atoms, 432 k-points): 10 s on 16 vCPUs (Intel Xeon)."]}}